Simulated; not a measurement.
{"formula": "RbK4Cl5", "space_group": "C2/m", "property": "orbital make-up of the electronic states", "method": {"name": "r²SCAN+rVV10, with Löwdin's projections of the states", "program": "our DFT code", "known_error": "In our tests on 61 crystals, our DFT code and VASP agreed within 0.05 eV on a centre and 1 point on a share nine times in ten, but another choice of orbitals often changes a share by 10 to 60% of itself, and typically moves a centre by 0.1 eV, or by 0.3 for an early metal's d and 0.7 for a metal's p."}, "notes": ["Our DFT code projects the states on free atoms' orbitals, made orthogonal by Löwdin's method, and our own script averages over energy, so counts and shares are approximate.", "A shell's centre is the mean energy of the middle 80% of its filled states, over all its element's atoms, and its marks are the means around their 10% and 90% points. Its count includes its share of the bonds, so a formally empty shell has one too.", "Energies are from the valence-band top, and states are counted down to −17 eV. A shell may have gaps between its marks, so its centre is a mean and needn't be a level. Weight in a distant band can pull a mark far out, and the centre too.", "The shares of the highest filled and the lowest empty state are means over any states that are degenerate with them. Those within 0.3 eV can differ, since a flatter band nearby can outweigh that state.", "These states are calculated without spin–orbit coupling, which would split Rb 4p.", "The remaining notes are on the crystal's structure and ground state.", "The gap of a halide in r²SCAN+rVV10 is typically 25 to 35% too narrow, by our tests."], "caution": "Some of these results are doubtful; see the notes after them.", "values": {"filled_shells": {"Rb 4p": {"electrons_per_atom": 6.0, "centre_eV": -8.12, "lower_mark_eV": -8.2, "upper_mark_eV": -8.1}, "K 3p": {"electrons_per_atom": 6.0, "centre_eV": -10.82, "lower_mark_eV": -10.9, "upper_mark_eV": -10.7}, "Cl 3p": {"electrons_per_atom": 5.8, "centre_eV": -0.41, "lower_mark_eV": -0.8, "upper_mark_eV": -0.2}}, "shares_within_0.3_eV_of_the_valence_band_top_percent": {"Cl 3p": 98, "the rest": 2}, "shares_within_0.3_eV_of_the_conduction_band_bottom_percent": {"Cl 3p": 2, "the rest": 98}, "shares_of_the_highest_filled_state_percent": {"Cl 3p": 99, "the rest": 1}, "shares_of_the_lowest_empty_state_percent": {"the rest": 100}}, "structure": {"cell": {"a": 14.774, "b": 4.449, "c": 10.917, "beta": 119.54}, "sites": [["Rb", "2a", 0, 0, 0], ["K", "4i", 0.2016, 0, 0.7966], ["K", "4i", 0.4019, 0, 0.5999], ["Cl", "2c", 0, 0, 0.5], ["Cl", "4i", 0.2024, 0, 0.3074], ["Cl", "4i", 0.3945, 0, 0.1047]], "relaxed_in": "r²SCAN+rVV10", "starting_structure": "a calculated one from the Alexandria database"}, "ground_state": {"method": "r²SCAN+rVV10", "program": "our DFT code", "energy_above_hull_meV_per_atom": 4, "magnetic_order": "none"}, "notes_on_the_results": {"notes": ["The highest energy at which Rb 4p holds most of the states is −8.01 eV, and the next band begins 6.90 eV above that. The highest energy at which K 3p holds most of the states is −10.61 eV, and the next band begins 2.40 eV above that.", "The rest of the states lies in shells that aren't named, such as most elements' outer s, or in no orbital, as between the atoms. At the conduction-band bottom it is so large that the named shells are a poor description. Most metals' empty p shells aren't projected on, so their neighbours' counts and shares take in part of that weight."]}, "run_times": {"this_property": ["Our DFT code, r²SCAN+rVV10 single point with density of states (10 atoms, 6×6×6 k-mesh, 14×14×14 k-mesh for the density of states): 98 s on 16 vCPUs (Intel Xeon)."]}}